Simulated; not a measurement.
{"formula": "SrBiMnFeO6", "space_group": "R3", "property": "relaxed structure and formation energy", "method": {"name": "r²SCAN+U (U = 1.7 eV on Mn and 2.5 eV on Fe)", "program": "dft", "known_error": "On oxides and halides with a U in our tests, it missed measured formation enthalpies by 0.03 eV per atom and volumes by 1% on average. Its competing phases and elements may have used any of our builds. Put on one zero, their energies agreed within 0.13 meV per atom in nine of ten, but about one magnetic run in fifty ended in another state."}, "notes": ["The values with spin–orbit coupling rest on a further run, with no atom moved and the spins started along c. All the others leave it out. In our tests on four compounds of Pb, formation energies lay 0.12 eV per atom below measured enthalpies on average without the coupling, and 0.03 below with it.", "The hull is built from a list of measured and predicted phases of these elements, in the same method. Most of those were relaxed by a learned potential and then loosely by DFT, which in a few left the potential's cell as it was.", "The energies of the metals with a U, and of O₂, F₂ and Cl₂, each have a shift that is fitted to measured formation enthalpies.", "A label such as O1 counts that element's sites, in the structure's order.", "Our list of phases has no other structure of this formula, so none was compared.", "The relaxed crystal is itself among the listed phases, one from the Materials Project.", "In our tests on oxides, the gap in r²SCAN with a U missed measured ones by 0.5 eV on average, and was about as often too wide as too narrow.", "r²SCAN+U can choose the wrong magnetic order, or give one to a crystal that really has none."], "values": {"formation_energy_eV_per_atom": -2.037, "energy_above_hull_meV_per_atom": 8, "band_gap_eV": 1.52, "gap_is_direct": false, "least_direct_gap_eV": 1.74, "density_g_per_cm3": 7.15, "volume_Å3_per_atom": 11.69, "magnetic_order": "ferromagnetic", "kind_of_order_is_decided_in_this_method": true, "net_moment_μB_per_formula_unit": 8.0, "formation_energy_with_spin_orbit_eV_per_atom": -1.989, "band_gap_with_spin_orbit_eV": 1.5, "dimensions_of_bonding": 3, "is_polar": true, "nearest_neighbours_Å": {"Mn–O": 1.89, "Fe–O": 1.99, "Bi–O": 2.34, "Sr–O": 2.52}, "neighbours": {"Sr": "12 O at 2.52 to 3.00 Å [distorted SrO₁₂ cuboctahedron]", "Bi": "6 O (3 at 2.34 and 3 at 2.47 Å)", "Mn": "6 O (3 at 1.89 and 3 at 1.95 Å) [MnO₆ octahedron, angles 84 to 93°]", "Fe": "6 O (3 at 1.99 and 3 at 2.03 Å) [FeO₆ octahedron, angles 85 to 96°]", "O1": "1 Mn at 1.95 Å, 1 Fe at 1.99 Å (Mn–O–Fe 164°), 1 Bi at 2.34 Å and 2 Sr at 2.52 and 3.00 Å", "O2": "1 Mn at 1.89 Å, 1 Fe at 2.03 Å (Mn–O–Fe 161°), 1 Bi at 2.47 Å and 2 Sr at 2.71 and 2.80 Å"}, "shortest_distances_of_other_pairs_Å": {"Bi–Mn": 3.03, "Bi–Fe": 3.28, "Sr–Fe": 3.29, "Sr–Mn": 3.36, "Sr–Bi": 3.73, "Mn–Fe": 3.87}, "lowest_mixture_of_other_formulas": [{"formula": "SrMnO3", "space_group": "C222_1", "share_of_atoms": 0.5, "formation_energy_eV_per_atom": -2.551, "structure_is_from": "the Materials Project"}, {"formula": "Bi2O3", "space_group": "P2_1/c", "share_of_atoms": 0.25, "formation_energy_eV_per_atom": -1.373, "structure_is_from": "the Materials Project"}, {"formula": "Fe2O3", "space_group": "R-3c", "share_of_atoms": 0.25, "formation_energy_eV_per_atom": -1.703, "structure_is_from": "the Materials Project"}], "energy_above_that_mixture_meV_per_atom": 8}, "structure": {"cell": {"a": 5.507, "c": 13.349}, "sites": [["Sr", "3a", 0, 0, 0], ["Bi", "3a", 0, 0, 0.4788], ["Mn", "3a", 0, 0, 0.2518], ["Fe", "3a", 0, 0, 0.7533], ["O", "9b", 0.0214, 0.554, 1.0109], ["O", "9b", 0.1139, 0.3425, 0.8399]], "relaxed_in": "r²SCAN+U (U = 1.7 eV on Mn and 2.5 eV on Fe)", "before_relaxation": {"source": "a calculated one from the Materials Project", "space_group": "R3", "cell": {"a": 5.496, "c": 13.208}, "sites": [["Sr", "3a", 0, 0, 0], ["Bi", "3a", 0, 0, 0.4982], ["Mn", "3a", 0, 0, 0.2502], ["Fe", "3a", 0, 0, 0.7496], ["O", "9b", 0.0053, 0.5511, 0.9988], ["O", "9b", 0.1029, 0.3385, 0.8333]]}}, "notes_on_the_results": {"notes": ["DFT reaches this structure both by itself and after a learned potential has taken the relaxation's first steps. No distortion of lower symmetry was looked for, except any that an order of spins or orbitals brings, so the crystal may be unstable against one.", "Through its 12 O, Sr shares faces with 3 Bi, 4 Mn and 4 Fe, and corners with 12 Sr and 3 Bi. Through its 6 O, Bi shares faces with 3 Sr and 1 Mn, edges with 3 Fe, and corners with 3 Sr and 3 Mn. Through its 6 O, Mn shares faces with 4 Sr and 1 Bi, and corners with 3 Bi and 6 Fe. Through its 6 O, Fe shares faces with 4 Sr, edges with 3 Bi, and corners with 6 Mn.", "The formation energy is relative to fcc Sr (ferromagnetic in r²SCAN, unlike the real metal; the moments lower that metal by about 8 meV per Sr atom), rhombohedral Bi, Mn's fitted energy, Fe's fitted energy and O₂'s fitted energy.", "Occupations of the d shells' natural orbitals, out of 1 for each spin, with U = 2.5 eV on Fe and 1.7 eV on Mn: Mn, majority 1.00, 0.99 × 2, 0.53 × 2 and minority 0.28 × 2, 0.13, 0.12 × 2; Fe, majority 1.00 × 3, 0.97 × 2 and minority 0.25 × 2, 0.11 × 3.", "The band gap is indirect, from the zone-boundary point k = (0.5, 0, 0.5) to the zone-boundary point k = (0, 0.5, 1). Both edges of the gap belong to the majority spin. The least direct gap within one spin lies at the zone-boundary point k = (0, 0.5, 1). Here k is in the reciprocal axes of the conventional cell."]}, "run_times": {"relaxation_and_ground_state": ["r²SCAN+U single point, 11 runs (spin-polarised): from 7 s (10 atoms, 98 k-points) to 47 s (10 atoms, 8×8×8 k-mesh) on 4 vCPUs, summing to 3.2 min.", "r²SCAN+U single point, 7 runs (spin-polarised): from 10 s (20 atoms, 40 k-points, light settings) to 3.3 min (40 atoms, 128 k-points) on 16 vCPUs (AMD EPYC), summing to 4.9 min.", "r²SCAN+U relaxation, 2 runs (10 atoms, spin-polarised): 15 s (80 k-points, 7 steps) and 24 s (4×4×4 k-mesh, 8 steps) on 4 vCPUs (Intel Xeon 6975P-C).", "r²SCAN+U relaxation, 3 runs (spin-polarised): from 13 s (10 atoms, 80 k-points, 7 steps) to 52 s (40 atoms, 18 k-points, 5 steps) on 16 vCPUs (AMD EPYC), summing to 79 s.", "r²SCAN+U single point (10 atoms, 80 k-points, light settings): 10 s on 4 vCPUs (AMD EPYC).", "r²SCAN+U single point with band energies, 3 runs (10 atoms, spin-polarised): from 8 s (4×4×4 k-mesh, bands at 15 k-points) to 54 s (8×8×8 k-mesh, bands at 89 k-points) on 4 vCPUs, summing to 1.8 min.", "r²SCAN+U+SOC single point with band energies (10 atoms, 4×4×4 k-mesh, bands at 15 k-points): 26 s on 16 vCPUs (AMD EPYC).", "Together these used 2.2 vCPU-hours."]}}